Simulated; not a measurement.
{"material": "Re on F-terminated diamond(110)", "family": "contacts to diamond", "design": {"semiconductor": "diamond", "face": "(110)", "contact": "Re", "termination": "F"}, "name": "Re on F-terminated diamond(110)", "semiconductor": "diamond", "semiconductor_face": "(110)", "contact": "Re", "contact_structure": "hcp", "contact_space_group": "P6_3/mmc", "spin": "none, so any magnetic order is left out", "terminating_element": "F", "segregated_element": null, "method": "Periodic cells of alternating semiconductor and contact, each with two interfaces and its own orientation of the contact, which takes the strain. The learned potential PET-MAD chose each cell's endings and arrangement. Our DFT code then relaxed all but the semiconductor's middle in r²SCAN (PAW, 480 eV). A barrier joins r²SCAN's Fermi level to the bulk's HSE06 band edges through the electrostatic potential in that middle, with spin–orbit coupling in the valence edge. It and the interface energy are means of the cell's two interfaces. The interface energy is against the bulk semiconductor and the strained contact, whose strain energy is the learned potential's, at the chemical potentials given, which are in the middle of any range that is left free, and against the pure element for any added atoms. That with no reservoir has each cell at the potentials that favour it least, of those that the two crystals allow. A relaxation has settled once its forces are under 0.12 eV/Å and the next step promises under 0.03 eV, or once they are under 0.35 eV/Å and two steps have gained under 0.03 eV.", "check_against_measurements": {"summary": "This method failed its comparison with measurements on such contacts. Against published hole barriers of 38 contacts on bare or terminated diamond, it was 0.62 eV off (root mean square), and 0.31 eV too high on average. The difference between two contacts or terminations was 0.66 eV off, which ties with the 0.67 eV of predicting none. Compounds and interface energies are unchecked. That comparison came before terminated faces were made to keep their order, and a rerun of most of those cases was no better. The calculated gap is 5.30 eV, against a measured 5.47 (as quoted by Baumann and Nemanich, Journal of Applied Physics 83, 2072, 1998). So these values are this method's, and aren't known to be a real contact's.", "properties": {}}, "notes": ["the interface energy includes the added atoms' binding, against their own gas or crystal, so it can be negative", "every interface is clean and at 0 K; the search lets the outer 3 to 4 Å of each crystal mix, which for a reactive metal can take up most or all of the contact, as that may be only 11 Å thick", "the search is short and can miss the lowest arrangement, and the barriers have no image lowering or band bending", "the k-mesh is shifted to leave out the zone's centre, so states at a band's very edge aren't sampled; a negative barrier means that the Fermi level lies in the band, and its size is rough", "VASP supplied the band edges' small steps from the k-mesh to the true extrema, and the spin–orbit shift", "each face has one terminating atom for each of its outer atoms, and the search favoured arrangements that keep that layer on it under the contact"], "caution": "Some of these results are doubtful; see the notes after them.", "electron_barrier_eV": 1.21, "hole_barrier_eV": 4.08, "hse06_band_gap_eV": 5.3, "interface_energy_J_per_m2": -1.77, "interface_energy_with_no_reservoir_J_per_m2": -1.77, "values_are": "means over the cells", "cells_without_a_result": 0, "barrier_standard_error_eV": 0.16, "barrier_standard_error_is": "from the 0.23 eV by which such a contact's cells usually scatter", "chemical_potentials_against_the_elements_eV": {"C": 0.0, "Re": 0.0}, "cells": [{"contact_face": "(0001)", "contact_strains_percent": [5.4, -3.2], "area_angstrom2": 53.8, "formula": "C180F24Re48", "electron_barrier_eV": 1.26, "hole_barrier_eV": 4.03, "interface_energy_J_per_m2": -1.91, "k_mesh": [6, 4, 1], "largest_force_eV_per_angstrom": 0.354, "relaxation_settled": false, "thickest_mixed_layer_angstrom": 0.0, "contact_atoms": 48, "contact_atoms_over_3.6_angstrom_from_the_semiconductors": 48, "structure_from_the_learned_potential": {"lattice_angstrom": [[5.035, 0.0, 0.0], [0.0, 10.682, 0.0], [-2.151, -1.545, 36.139]], "species": ["Re", "Re", "Re", "Re", "Re", "Re", "Re", "Re", "Re", "Re", "Re", "Re", "Re", "Re", "Re", "Re", "F", "F", "F", "F", "F", "F", "F", "F", "F", "F", "F", "F", "C", "C", "C", "C", "C", "C", "C", "C", "C", "C", "C", "C", "C", "C", "C", "C", "C", "C", "C", "C", "C", "C", "C", "C", "C", "C", "C", "C", "C", "C", "C", "C", "C", "C", "C", "C", "C", "C", "C", "C", "C", "C", "C", "C", "C", "C", "C", "C", "C", "C", "C", "C", "C", "C", "C", "C", "C", "C", "C", "C", "C", "C", "C", "C", "C", "C", "C", "C", "C", "C", "C", "C", "C", "C", "C", "C", "C", "C", "C", "C", "C", "C", "C", "C", "C", "C", "C", "C", "C", "C", "C", "C", "C", "C", "C", "C", "C", "C", "C", "C", "C", "C", "C", "C", "C", "C", "C", "C", "C", "C", "C", "C", "C", "C", "C", "C", "C", "C", "C", "C", "C", "C", "C", "C", "C", "C", "C", "C", "C", "C", "C", "C", "C", "C", "C", "C", "C", "C", "C", "C", "C", "C", "C", "C", "C", "C", "C", "C", "C", "C", "C", "C", "C", "C", "C", "C", "C", "C", "C", "C", "C", "C", "C", "C", "C", "C", "C", "C", "C", "C", "C", "C", "C", "C", "C", "C", "C", "C", "C", "C", "F", "F", "F", "F", "F", "F", "F", "F", "F", "F", "F", "F", "Re", "Re", "Re", "Re", "Re", "Re", "Re", "Re", "Re", "Re", "Re", "Re", "Re", "Re", "Re", "Re", "Re", "Re", "Re", "Re", "Re", "Re", "Re", "Re", "Re", "Re", "Re", "Re", "Re", "Re", "Re", "Re"], "cartesian_positions_angstrom": [[0.892, 9.712, -15.359], [0.887, 7.041, -15.36], [3.408, 3.036, -15.358], [3.404, 0.366, -15.36], [3.404, 8.381, -15.357], [3.409, 5.709, -15.357], [0.888, 1.705, -15.356], [0.884, 4.373, -15.356], [5.049, 0.355, -13.275], [2.532, 4.366, -13.273], [2.531, 7.031, -13.271], [5.049, 8.375, -13.268], [2.531, 1.703, -13.262], [5.049, 3.031, -13.261], [2.53, 9.718, -13.258], [5.047, 5.712, -13.255], [2.538, 10.165, -10.734], [0.009, 3.056, -10.722], [2.534, 6.62, -10.706], [0.015, 10.181, -10.705], [2.525, 3.054, -10.701], [0.013, 6.614, -10.709], [3.777, 8.328, -10.583], [1.259, 4.766, -10.574], [1.263, 1.207, -10.576], [3.762, 1.206, -10.584], [1.254, 8.32, -10.577], [3.765, 4.77, -10.579], [2.518, 9.745, -9.402], [5.032, 2.629, -9.395], [5.043, 9.747, -9.39], [2.518, 6.192, -9.388], [2.52, 2.627, -9.384], [5.034, 6.192, -9.384], [3.778, 8.92, -9.359], [3.778, 1.796, -9.357], [1.256, 1.801, -9.354], [1.258, 5.363, -9.351], [3.776, 5.359, -9.353], [1.264, 8.911, -9.352], [2.52, 0.009, -8.19], [5.04, 0.009, -8.19], [-0.012, 7.139, -8.18], [5.032, 3.576, -8.184], [2.515, 7.138, -8.183], [2.517, 3.573, -8.183], [3.779, 0.869, -8.165], [1.25, 7.993, -8.156], [3.77, 8.008, -8.162], [1.262, 0.874, -8.162], [1.258, 4.435, -8.164], [3.773, 4.437, -8.159], [2.513, 6.226, -6.919], [5.039, 2.662, -6.916], [2.516, 9.791, -6.914], [5.031, 9.794, -6.921], [-0.003, 6.222, -6.918], [2.522, 2.666, -6.916], [3.774, 8.905, -6.91], [1.263, 1.777, -6.911], [3.78, 1.775, -6.916], [1.256, 8.908, -6.914], [3.772, 5.34, -6.907], [1.256, 5.339, -6.916], [2.514, 7.122, -5.664], [5.034, 7.123, -5.668], [2.517, 10.685, -5.658], [5.04, 3.562, -5.663], [1.256, 0.887, -5.66], [2.517, 3.567, -5.666], [3.779, 4.445, -5.658], [3.776, 0.887, -5.662], [3.773, 8.008, -5.662], [1.256, 8.012, -5.663], [5.035, -0.001, -5.662], [1.26, 4.454, -5.662], [5.032, 6.232, -4.408], [2.518, 6.231, -4.407], [3.774, 5.342, -4.407], [2.519, 9.786, -4.405], [5.034, 2.663, -4.407], [1.257, 5.346, -4.405], [1.257, 8.904, -4.404], [3.778, 8.9, -4.408], [2.515, 2.673, -4.41], [3.771, 1.779, -4.406], [5.033, 9.791, -4.406], [1.26, 1.778, -4.405], [0.0, 7.121, -3.147], [3.777, 4.451, -3.147], [0.0, 0.0, -3.147], [3.777, 8.011, -3.147], [0.0, 3.561, -3.147], [3.777, 0.89, -3.147], [2.518, 7.121, -3.147], [1.259, 4.451, -3.147], [2.518, 0.0, -3.147], [1.259, 8.011, -3.147], [2.518, 3.561, -3.147], [1.259, 0.89, -3.147], [1.259, 8.902, -1.888], [0.0, 6.231, -1.888], [1.259, 1.78, -1.888], [0.0, 9.792, -1.888], [1.259, 5.341, -1.888], [0.0, 2.67, -1.888], [3.777, 8.902, -1.888], [2.518, 6.231, -1.888], [3.777, 1.78, -1.888], [2.518, 9.792, -1.888], [3.777, 5.341, -1.888], [2.518, 2.67, -1.888], [2.518, 0.0, -0.629], [1.259, 8.011, -0.629], [2.518, 3.561, -0.629], [1.259, 0.89, -0.629], [2.518, 7.121, -0.629], [1.259, 4.451, -0.629], [0.0, 0.0, -0.629], [3.777, 8.011, -0.629], [0.0, 3.561, -0.629], [3.777, 0.89, -0.629], [0.0, 7.121, -0.629], [3.777, 4.451, -0.629], [3.777, 1.78, 0.629], [2.518, 9.792, 0.629], [3.777, 5.341, 0.629], [2.518, 2.67, 0.629], [3.777, 8.902, 0.629], [2.518, 6.231, 0.629], [1.259, 1.78, 0.629], [0.0, 9.792, 0.629], [1.259, 5.341, 0.629], [0.0, 2.67, 0.629], [1.259, 8.902, 0.629], [0.0, 6.231, 0.629], [0.0, 3.561, 1.888], [3.777, 0.89, 1.888], [0.0, 7.121, 1.888], [3.777, 4.451, 1.888], [0.0, 0.0, 1.888], [3.777, 8.011, 1.888], [2.518, 3.561, 1.888], [1.259, 0.89, 1.888], [2.518, 7.121, 1.888], [1.259, 4.451, 1.888], [2.518, 0.0, 1.888], [1.259, 8.011, 1.888], [1.259, 5.341, 3.147], [0.0, 2.67, 3.147], [1.259, 8.902, 3.147], [0.0, 6.231, 3.147], [1.259, 1.78, 3.147], [0.0, 9.792, 3.147], [3.777, 5.341, 3.147], [2.518, 2.67, 3.147], [3.777, 8.902, 3.147], [2.518, 6.231, 3.147], [3.777, 1.78, 3.147], [2.518, 9.792, 3.147], [5.034, 3.554, 4.41], [2.518, 7.126, 4.4], [3.774, 4.444, 4.405], [5.032, -0.001, 4.406], [5.034, 7.133, 4.4], [1.253, 4.448, 4.407], [1.259, 8.012, 4.413], [2.52, -0.004, 4.41], [3.774, 0.886, 4.406], [3.773, 8.014, 4.411], [1.26, 0.88, 4.408], [2.512, 3.56, 4.408], [2.513, 2.671, 5.662], [2.508, 6.23, 5.656], [-0.005, 2.662, 5.664], [5.029, 9.789, 5.658], [2.512, 9.791, 5.666], [1.253, 5.344, 5.664], [5.032, 6.232, 5.653], [1.259, 1.778, 5.669], [1.255, 8.905, 5.669], [3.773, 5.349, 5.664], [3.769, 1.78, 5.668], [3.771, 8.901, 5.67], [2.513, 3.578, 6.912], [2.516, 7.128, 6.908], [-0.003, 0.012, 6.908], [2.519, 0.017, 6.909], [-0.006, 3.572, 6.909], [-0.004, 7.125, 6.913], [3.775, 0.878, 6.935], [1.249, 4.44, 6.935], [1.257, 0.874, 6.94], [3.775, 4.437, 6.933], [1.252, 7.99, 6.931], [3.775, 7.994, 6.933], [2.516, 6.206, 8.095], [5.027, 2.657, 8.106], [0.001, 9.766, 8.092], [0.003, 6.209, 8.104], [2.515, 9.769, 8.092], [2.52, 2.649, 8.101], [3.778, 1.822, 8.132], [1.257, 5.379, 8.142], [1.255, 1.833, 8.14], [1.261, 8.94, 8.136], [3.775, 8.939, 8.134], [3.779, 5.385, 8.143], [2.517, 6.815, 9.312], [0.008, 6.823, 9.311], [2.497, 10.368, 9.311], [-0.006, 10.381, 9.307], [5.007, 3.264, 9.322], [2.516, 3.266, 9.312], [3.805, 1.383, 9.449], [1.254, 4.953, 9.469], [1.277, 8.519, 9.468], [3.782, 8.517, 9.47], [1.282, 1.411, 9.482], [3.776, 4.985, 9.489], [1.241, 9.502, 11.957], [3.759, 5.497, 11.96], [1.24, 1.502, 11.966], [3.757, 2.832, 11.967], [1.241, 6.843, 11.973], [3.758, 8.187, 11.974], [1.241, 4.182, 11.978], [3.758, 0.171, 11.977], [0.374, 0.166, 14.062], [0.371, 2.835, 14.062], [2.891, 6.84, 14.063], [2.884, 9.513, 14.062], [0.366, 5.509, 14.064], [2.89, 4.174, 14.066], [2.886, 1.504, 14.064], [0.371, 8.181, 14.065], [3.766, 5.505, 16.327], [1.246, 4.17, 16.324], [3.764, 8.176, 16.323], [1.247, 6.84, 16.324], [3.764, 0.164, 16.323], [1.248, 9.511, 16.328], [3.765, 2.834, 16.327], [1.247, 1.499, 16.324], [0.38, 5.504, 18.524], [2.897, 4.168, 18.52], [0.379, 8.174, 18.52], [2.898, 6.839, 18.522], [0.379, 0.164, 18.521], [2.899, 9.51, 18.524], [0.38, 2.833, 18.524], [2.897, 1.498, 18.523]]}, "structure_relaxed_in_r2scan": {"lattice_angstrom": [[5.035, 0.0, 0.0], [0.0, 10.682, 0.0], [-2.167, -1.548, 37.998]], "species": ["Re", "Re", "Re", "Re", "Re", "Re", "Re", "Re", "Re", "Re", "Re", "Re", "Re", "Re", "Re", "Re", "F", "F", "F", "F", "F", "F", "F", "F", "F", "F", "F", "F", "C", "C", "C", "C", "C", "C", "C", "C", "C", "C", "C", "C", "C", "C", "C", "C", "C", "C", "C", "C", "C", "C", "C", "C", "C", "C", "C", "C", "C", "C", "C", "C", "C", "C", "C", "C", "C", "C", "C", "C", "C", "C", "C", "C", "C", "C", "C", "C", "C", "C", "C", "C", "C", "C", "C", "C", "C", "C", "C", "C", "C", "C", "C", "C", "C", "C", "C", "C", "C", "C", "C", "C", "C", "C", "C", "C", "C", "C", "C", "C", "C", "C", "C", "C", "C", "C", "C", "C", "C", "C", "C", "C", "C", "C", "C", "C", "C", "C", "C", "C", "C", "C", "C", "C", "C", "C", "C", "C", "C", "C", "C", "C", "C", "C", "C", "C", "C", "C", "C", "C", "C", "C", "C", "C", "C", "C", "C", "C", "C", "C", "C", "C", "C", "C", "C", "C", "C", "C", "C", "C", "C", "C", "C", "C", "C", "C", "C", "C", "C", "C", "C", "C", "C", "C", "C", "C", "C", "C", "C", "C", "C", "C", "C", "C", "C", "C", "C", "C", "C", "C", "C", "C", "C", "C", "C", "C", "C", "C", "C", "C", "F", "F", "F", "F", "F", "F", "F", "F", "F", "F", "F", "F", "Re", "Re", "Re", "Re", "Re", "Re", "Re", "Re", "Re", "Re", "Re", "Re", "Re", "Re", "Re", "Re", "Re", "Re", "Re", "Re", "Re", "Re", "Re", "Re", "Re", "Re", "Re", "Re", "Re", "Re", "Re", "Re"], "cartesian_positions_angstrom": [[0.91, 9.722, -16.353], [0.91, 7.052, -16.352], [3.428, 3.046, -16.353], [3.428, 0.376, -16.352], [3.428, 8.387, -16.352], [3.428, 5.716, -16.353], [0.91, 1.71, -16.353], [0.911, 4.381, -16.352], [5.043, 0.376, -14.267], [2.526, 4.381, -14.266], [2.526, 7.051, -14.267], [5.044, 8.388, -14.266], [2.526, 1.711, -14.266], [5.044, 3.046, -14.267], [2.526, 9.72, -14.267], [5.044, 5.716, -14.266], [2.532, 10.271, -10.618], [-0.012, 3.158, -10.621], [2.524, 6.72, -10.619], [0.017, 10.282, -10.612], [2.512, 3.165, -10.614], [0.002, 6.729, -10.615], [3.781, 8.44, -10.634], [1.263, 4.87, -10.634], [1.252, 1.31, -10.631], [3.756, 1.318, -10.631], [1.259, 8.421, -10.634], [3.782, 4.88, -10.633], [2.521, 9.76, -9.376], [5.032, 2.64, -9.38], [5.043, 9.762, -9.378], [2.519, 6.204, -9.38], [2.51, 2.643, -9.378], [5.037, 6.206, -9.378], [3.783, 8.93, -9.383], [3.769, 1.81, -9.38], [1.255, 1.804, -9.382], [1.259, 5.368, -9.385], [3.78, 5.37, -9.383], [1.263, 8.923, -9.387], [2.52, 0.01, -8.179], [5.035, 0.008, -8.181], [0.002, 7.134, -8.181], [5.032, 3.57, -8.183], [2.521, 7.132, -8.18], [2.515, 3.571, -8.18], [3.778, 0.875, -8.182], [1.262, 7.995, -8.185], [3.779, 7.998, -8.183], [1.258, 0.87, -8.184], [1.257, 4.435, -8.185], [3.774, 4.436, -8.184], [2.517, 6.228, -6.924], [5.036, 2.67, -6.924], [2.519, 9.789, -6.922], [5.039, 9.789, -6.923], [-0.001, 6.23, -6.923], [2.516, 2.666, -6.922], [3.778, 8.902, -6.924], [1.257, 1.776, -6.927], [3.777, 1.78, -6.923], [1.262, 8.898, -6.925], [3.776, 5.339, -6.926], [1.257, 5.339, -6.927], [2.517, 7.119, -5.664], [5.036, 7.119, -5.663], [2.52, 10.681, -5.665], [5.036, 3.56, -5.666], [1.26, 0.888, -5.665], [2.516, 3.558, -5.664], [3.775, 4.45, -5.665], [3.778, 0.891, -5.663], [3.777, 8.009, -5.666], [1.259, 8.01, -5.664], [5.036, -0.002, -5.663], [1.259, 4.451, -5.665], [5.035, 6.231, -4.404], [2.517, 6.23, -4.404], [3.776, 5.34, -4.406], [2.518, 9.791, -4.405], [5.036, 2.672, -4.405], [1.258, 5.34, -4.406], [1.259, 8.901, -4.405], [3.777, 8.9, -4.407], [2.518, 2.671, -4.403], [3.777, 1.782, -4.405], [5.036, 9.791, -4.403], [1.26, 1.781, -4.406], [0.0, 7.121, -3.147], [3.777, 4.451, -3.147], [0.0, 0.0, -3.147], [3.777, 8.011, -3.147], [0.0, 3.561, -3.147], [3.777, 0.89, -3.147], [2.518, 7.121, -3.147], [1.259, 4.451, -3.147], [2.518, 0.0, -3.147], [1.259, 8.011, -3.147], [2.518, 3.561, -3.147], [1.259, 0.89, -3.147], [1.259, 8.902, -1.888], [0.0, 6.231, -1.888], [1.259, 1.78, -1.888], [0.0, 9.792, -1.888], [1.259, 5.341, -1.888], [0.0, 2.67, -1.888], [3.777, 8.902, -1.888], [2.518, 6.231, -1.888], [3.777, 1.78, -1.888], [2.518, 9.792, -1.888], [3.777, 5.341, -1.888], [2.518, 2.67, -1.888], [2.518, 0.0, -0.629], [1.259, 8.011, -0.629], [2.518, 3.561, -0.629], [1.259, 0.89, -0.629], [2.518, 7.121, -0.629], [1.259, 4.451, -0.629], [0.0, 0.0, -0.629], [3.777, 8.011, -0.629], [0.0, 3.561, -0.629], [3.777, 0.89, -0.629], [0.0, 7.121, -0.629], [3.777, 4.451, -0.629], [3.777, 1.78, 0.629], [2.518, 9.792, 0.629], [3.777, 5.341, 0.629], [2.518, 2.67, 0.629], [3.777, 8.902, 0.629], [2.518, 6.231, 0.629], [1.259, 1.78, 0.629], [0.0, 9.792, 0.629], [1.259, 5.341, 0.629], [0.0, 2.67, 0.629], [1.259, 8.902, 0.629], [0.0, 6.231, 0.629], [0.0, 3.561, 1.888], [3.777, 0.89, 1.888], [0.0, 7.121, 1.888], [3.777, 4.451, 1.888], [0.0, 0.0, 1.888], [3.777, 8.011, 1.888], [2.518, 3.561, 1.888], [1.259, 0.89, 1.888], [2.518, 7.121, 1.888], [1.259, 4.451, 1.888], [2.518, 0.0, 1.888], [1.259, 8.011, 1.888], [1.259, 5.341, 3.147], [0.0, 2.67, 3.147], [1.259, 8.902, 3.147], [0.0, 6.231, 3.147], [1.259, 1.78, 3.147], [0.0, 9.792, 3.147], [3.777, 5.341, 3.147], [2.518, 2.67, 3.147], [3.777, 8.902, 3.147], [2.518, 6.231, 3.147], [3.777, 1.78, 3.147], [2.518, 9.792, 3.147], [5.034, 3.559, 4.404], [2.52, 7.119, 4.406], [3.775, 4.451, 4.406], [5.036, -0.001, 4.406], [5.037, 7.12, 4.404], [1.257, 4.451, 4.406], [1.261, 8.012, 4.406], [2.518, -0.003, 4.406], [3.776, 0.889, 4.404], [3.778, 8.012, 4.405], [1.26, 0.889, 4.403], [2.516, 3.559, 4.406], [2.515, 2.668, 5.663], [2.517, 6.231, 5.664], [-0.002, 2.666, 5.66], [5.038, 9.792, 5.663], [2.521, 9.791, 5.663], [1.259, 5.343, 5.664], [5.036, 6.232, 5.662], [1.257, 1.78, 5.661], [1.262, 8.904, 5.664], [3.776, 5.345, 5.663], [3.774, 1.779, 5.663], [3.78, 8.904, 5.662], [2.514, 3.573, 6.92], [2.52, 7.136, 6.919], [0.001, 0.01, 6.922], [2.517, 0.013, 6.92], [-0.003, 3.571, 6.916], [0.001, 7.132, 6.92], [3.779, 0.875, 6.921], [1.254, 4.436, 6.921], [1.257, 0.875, 6.92], [3.774, 4.436, 6.921], [1.259, 7.998, 6.921], [3.779, 7.998, 6.921], [2.515, 6.207, 8.118], [5.037, 2.642, 8.116], [-0.001, 9.765, 8.122], [-0.003, 6.204, 8.118], [2.516, 9.767, 8.12], [2.52, 2.645, 8.12], [3.778, 1.803, 8.122], [1.257, 5.366, 8.121], [1.262, 1.804, 8.122], [1.258, 8.925, 8.122], [3.776, 8.927, 8.123], [3.773, 5.365, 8.122], [2.512, 6.718, 9.356], [-0.002, 6.713, 9.358], [2.517, 10.272, 9.361], [-0.005, 10.27, 9.362], [5.041, 3.148, 9.355], [2.524, 3.15, 9.361], [3.783, 1.303, 9.365], [1.256, 4.86, 9.362], [1.26, 8.424, 9.366], [3.775, 8.418, 9.362], [1.26, 1.3, 9.361], [3.768, 4.857, 9.364], [1.26, 9.51, 12.809], [3.778, 5.505, 12.806], [1.26, 1.498, 12.805], [3.778, 2.832, 12.81], [1.26, 6.837, 12.81], [3.778, 8.174, 12.806], [1.26, 4.167, 12.809], [3.777, 0.161, 12.81], [0.355, 0.162, 14.892], [0.356, 2.832, 14.893], [2.873, 6.838, 14.892], [2.873, 9.508, 14.893], [0.354, 5.503, 14.893], [2.873, 4.168, 14.892], [2.871, 1.497, 14.892], [0.354, 8.173, 14.892], [3.796, 5.503, 17.19], [1.279, 4.168, 17.19], [3.797, 8.174, 17.191], [1.279, 6.838, 17.189], [3.797, 0.162, 17.19], [1.278, 9.509, 17.188], [3.796, 2.833, 17.189], [1.279, 1.497, 17.192], [0.345, 5.503, 19.346], [2.863, 4.168, 19.347], [0.346, 8.174, 19.347], [2.863, 6.838, 19.346], [0.345, 0.162, 19.346], [2.862, 9.509, 19.346], [0.345, 2.833, 19.346], [2.863, 1.498, 19.347]]}}, {"contact_face": "(0001)", "contact_strains_percent": [5.4, 3.3], "area_angstrom2": 35.9, "formula": "C128F16Re40", "electron_barrier_eV": 1.17, "hole_barrier_eV": 4.13, "interface_energy_J_per_m2": -1.62, "k_mesh": [6, 4, 1], "largest_force_eV_per_angstrom": 0.335, "relaxation_settled": false, "thickest_mixed_layer_angstrom": 0.0, "contact_atoms": 40, "contact_atoms_over_3.6_angstrom_from_the_semiconductors": 40, "structure_from_the_learned_potential": {"lattice_angstrom": [[-5.035, 0.0, 0.0], [-2.518, -7.121, 0.0], [-0.444, -2.505, 41.352]], "species": ["Re", "Re", "Re", "Re", "Re", "Re", "Re", "Re", "Re", "Re", "F", "F", "F", "F", "F", "F", "F", "F", "C", "C", "C", "C", "C", "C", "C", "C", "C", "C", "C", "C", "C", "C", "C", "C", "C", "C", "C", "C", "C", "C", "C", "C", "C", "C", "C", "C", "C", "C", "C", "C", "C", "C", "C", "C", "C", "C", "C", "C", "C", "C", "C", "C", "C", "C", "C", "C", "C", "C", "C", "C", "C", "C", "C", "C", "C", "C", "C", "C", "C", "C", "C", "C", "C", "C", "C", "C", "C", "C", "C", "C", "C", "C", "C", "C", "C", "C", "C", "C", "C", "C", "C", "C", "C", "C", "C", "C", "C", "C", "C", "C", "C", "C", "C", "C", "C", "C", "C", "C", "C", "C", "C", "C", "C", "C", "C", "C", "C", "C", "C", "C", "C", "C", "C", "C", "C", "C", "C", "C", "C", "C", "C", "C", "C", "C", "C", "C", "F", "F", "F", "F", "F", "F", "F", "F", "Re", "Re", "Re", "Re", "Re", "Re", "Re", "Re", "Re", "Re", "Re", "Re", "Re", "Re", "Re", "Re", "Re", "Re", "Re", "Re", "Re", "Re", "Re", "Re", "Re", "Re", "Re", "Re", "Re", "Re"], "cartesian_positions_angstrom": [[-4.626, -2.026, -15.227], [-7.138, -6.3, -15.225], [-4.624, -4.875, -15.227], [-2.097, -0.603, -15.219], [-2.096, -3.453, -15.216], [-3.78, -3.453, -13.228], [-3.779, -6.279, -13.222], [-3.782, -0.614, -13.218], [-1.263, -2.025, -13.215], [-6.299, -4.9, -13.206], [-1.26, -2.16, -10.737], [-3.771, -2.166, -10.71], [-3.76, -5.725, -10.723], [-6.29, -5.726, -10.718], [-2.516, -0.305, -10.576], [-2.512, -3.872, -10.575], [-5.025, -3.877, -10.568], [-5.022, -0.316, -10.57], [-3.762, -1.744, -9.39], [-6.296, -5.306, -9.386], [-3.779, -5.306, -9.396], [-1.246, -1.745, -9.397], [-5.039, -4.475, -9.352], [-2.506, -0.915, -9.363], [-2.52, -4.479, -9.356], [-5.022, -0.919, -9.356], [-3.768, -6.259, -8.197], [-6.288, -6.26, -8.194], [-3.772, -2.683, -8.192], [-1.254, -2.69, -8.194], [-5.029, -3.55, -8.166], [-7.547, -7.119, -8.165], [-5.029, -7.116, -8.173], [-2.514, -3.552, -8.169], [-6.285, -5.343, -6.925], [-3.767, -5.35, -6.929], [-1.264, -1.788, -6.923], [-2.514, -4.459, -6.919], [-3.777, -1.787, -6.923], [-5.02, -4.458, -6.918], [-2.521, -0.896, -6.922], [-5.037, -0.903, -6.914], [-6.29, -6.238, -5.662], [-1.258, -2.679, -5.663], [-2.513, -3.564, -5.665], [-3.772, -6.241, -5.663], [-2.509, -7.125, -5.666], [-3.773, -2.676, -5.662], [-5.034, -3.565, -5.662], [-5.033, -7.124, -5.664], [-5.036, -0.889, -4.393], [-2.516, -4.455, -4.406], [-6.292, -5.345, -4.404], [-1.262, -1.787, -4.405], [-5.03, -4.454, -4.402], [-2.525, -0.892, -4.408], [-3.779, -1.788, -4.404], [-3.774, -5.348, -4.402], [-5.036, -3.561, -3.147], [-6.294, -6.231, -3.147], [-2.518, -3.561, -3.147], [-3.777, -6.231, -3.147], [-2.518, 0.0, -3.147], [-3.777, -2.67, -3.147], [0.0, 0.0, -3.147], [-1.259, -2.67, -3.147], [-3.777, -1.78, -1.888], [-5.036, -4.451, -1.888], [-1.259, -1.78, -1.888], [-2.518, -4.451, -1.888], [-3.777, -5.341, -1.888], [-2.518, -0.89, -1.888], [-6.294, -5.341, -1.888], [-5.036, -0.89, -1.888], [-2.518, 0.0, -0.629], [-3.777, -2.67, -0.629], [0.0, 0.0, -0.629], [-1.259, -2.67, -0.629], [-2.518, -3.561, -0.629], [-3.777, -6.231, -0.629], [-5.036, -3.561, -0.629], [-6.294, -6.231, -0.629], [-3.777, -5.341, 0.629], [-2.518, -0.89, 0.629], [-6.294, -5.341, 0.629], [-5.036, -0.89, 0.629], [-1.259, -1.78, 0.629], [-2.518, -4.451, 0.629], [-3.777, -1.78, 0.629], [-5.036, -4.451, 0.629], [-2.518, -3.561, 1.888], [-3.777, -6.231, 1.888], [-5.036, -3.561, 1.888], [-6.294, -6.231, 1.888], [0.0, 0.0, 1.888], [-1.259, -2.67, 1.888], [-2.518, 0.0, 1.888], [-3.777, -2.67, 1.888], [-1.259, -1.78, 3.147], [-2.518, -4.451, 3.147], [-3.777, -1.78, 3.147], [-5.036, -4.451, 3.147], [-6.294, -5.341, 3.147], [-5.036, -0.89, 3.147], [-3.777, -5.341, 3.147], [-2.518, -0.89, 3.147], [-2.518, -3.559, 4.406], [-3.781, -6.228, 4.401], [-6.296, -6.229, 4.402], [-3.776, -2.663, 4.402], [-5.033, -3.561, 4.398], [-1.258, -2.668, 4.402], [-7.556, -7.123, 4.404], [-5.038, -7.123, 4.403], [-3.775, -5.341, 5.66], [-3.778, -1.776, 5.663], [-6.294, -5.339, 5.66], [-2.521, -0.893, 5.665], [-5.034, -4.451, 5.662], [-1.266, -1.775, 5.657], [-2.517, -4.453, 5.663], [-5.039, -0.894, 5.666], [-6.299, -6.23, 6.914], [-3.785, -6.232, 6.914], [-3.776, -2.669, 6.915], [-5.043, -7.115, 6.924], [-2.522, -7.113, 6.921], [-5.033, -3.561, 6.925], [-1.258, -2.672, 6.91], [-2.52, -3.556, 6.921], [-6.294, -5.327, 8.168], [-3.782, -1.765, 8.167], [-1.262, -1.767, 8.163], [-3.781, -5.327, 8.164], [-5.036, -4.467, 8.192], [-2.521, -0.905, 8.196], [-5.04, -0.904, 8.186], [-2.522, -4.466, 8.191], [-1.26, -2.693, 9.353], [-6.298, -6.253, 9.358], [-3.778, -6.249, 9.356], [-3.783, -2.69, 9.355], [-5.038, -3.521, 9.391], [-5.038, -7.076, 9.403], [-2.522, -3.513, 9.392], [-2.521, -7.081, 9.386], [-6.291, -5.642, 10.57], [-3.775, -5.638, 10.572], [-3.786, -2.077, 10.566], [-1.245, -2.086, 10.569], [-5.035, -0.36, 10.713], [-5.035, -3.932, 10.731], [-2.513, -0.388, 10.745], [-2.514, -3.924, 10.731], [-2.551, -3.125, 13.174], [-2.552, -5.96, 13.188], [-2.55, -0.248, 13.186], [-5.071, -4.504, 13.192], [-5.072, -1.677, 13.196], [-1.705, -1.679, 15.184], [-4.221, -5.951, 15.187], [-6.736, -4.525, 15.191], [-4.213, -3.102, 15.193], [-4.213, -0.253, 15.194], [-5.068, -4.525, 17.436], [-2.549, -3.102, 17.438], [-5.071, -1.677, 17.434], [-2.549, -0.254, 17.435], [-2.552, -5.95, 17.436], [-6.736, -4.528, 19.567], [-4.22, -3.103, 19.566], [-1.701, -1.679, 19.568], [-4.219, -0.255, 19.565], [-4.22, -5.952, 19.567], [-5.067, -4.529, 21.759], [-2.549, -3.105, 21.756], [-5.067, -1.681, 21.757], [-2.55, -0.256, 21.758], [-2.55, -5.954, 21.756], [-6.736, -4.532, 23.889], [-4.215, -3.108, 23.889], [-1.699, -1.683, 23.888], [-4.218, -0.259, 23.887], [-4.214, -5.956, 23.89]]}, "structure_relaxed_in_r2scan": {"lattice_angstrom": [[-5.035, 0.0, 0.0], [-2.518, -7.121, 0.0], [-0.513, -2.472, 43.192]], "species": ["Re", "Re", "Re", "Re", "Re", "Re", "Re", "Re", "Re", "Re", "F", "F", "F", "F", "F", "F", "F", "F", "C", "C", "C", "C", "C", "C", "C", "C", "C", "C", "C", "C", "C", "C", "C", "C", "C", "C", "C", "C", "C", "C", "C", "C", "C", "C", "C", "C", "C", "C", "C", "C", "C", "C", "C", "C", "C", "C", "C", "C", "C", "C", "C", "C", "C", "C", "C", "C", "C", "C", "C", "C", "C", "C", "C", "C", "C", "C", "C", "C", "C", "C", "C", "C", "C", "C", "C", "C", "C", "C", "C", "C", "C", "C", "C", "C", "C", "C", "C", "C", "C", "C", "C", "C", "C", "C", "C", "C", "C", "C", "C", "C", "C", "C", "C", "C", "C", "C", "C", "C", "C", "C", "C", "C", "C", "C", "C", "C", "C", "C", "C", "C", "C", "C", "C", "C", "C", "C", "C", "C", "C", "C", "C", "C", "C", "C", "C", "C", "F", "F", "F", "F", "F", "F", "F", "F", "Re", "Re", "Re", "Re", "Re", "Re", "Re", "Re", "Re", "Re", "Re", "Re", "Re", "Re", "Re", "Re", "Re", "Re", "Re", "Re", "Re", "Re", "Re", "Re", "Re", "Re", "Re", "Re", "Re", "Re"], "cartesian_positions_angstrom": [[-4.635, -2.004, -16.27], [-7.154, -6.275, -16.269], [-4.638, -4.853, -16.27], [-2.123, -0.578, -16.273], [-2.122, -3.426, -16.273], [-3.774, -3.447, -14.254], [-3.774, -6.302, -14.256], [-3.773, -0.599, -14.254], [-1.256, -2.023, -14.256], [-6.29, -4.865, -14.255], [-1.26, -2.281, -10.603], [-3.789, -2.291, -10.612], [-3.777, -5.841, -10.61], [-6.286, -5.854, -10.608], [-2.521, -0.438, -10.644], [-2.514, -4.003, -10.646], [-5.026, -4.005, -10.65], [-5.036, -0.444, -10.647], [-3.779, -1.758, -9.381], [-6.289, -5.317, -9.38], [-3.773, -5.312, -9.381], [-1.258, -1.752, -9.375], [-5.032, -4.478, -9.392], [-2.52, -0.92, -9.391], [-2.512, -4.48, -9.39], [-5.035, -0.918, -9.39], [-3.775, -6.24, -8.184], [-6.293, -6.241, -8.182], [-3.775, -2.683, -8.182], [-1.258, -2.68, -8.181], [-5.037, -3.546, -8.189], [-7.552, -7.106, -8.19], [-5.034, -7.107, -8.19], [-2.514, -3.547, -8.191], [-6.294, -5.341, -6.924], [-3.776, -5.34, -6.926], [-1.259, -1.78, -6.924], [-2.517, -4.449, -6.93], [-3.777, -1.779, -6.927], [-5.035, -4.449, -6.928], [-2.517, -0.889, -6.927], [-5.037, -0.889, -6.93], [-6.294, -6.23, -5.665], [-1.257, -2.668, -5.665], [-2.516, -3.561, -5.668], [-3.775, -6.228, -5.667], [-2.517, -7.124, -5.668], [-3.776, -2.667, -5.667], [-5.034, -3.562, -5.667], [-5.034, -7.122, -5.666], [-5.038, -0.89, -4.406], [-2.518, -4.449, -4.407], [-6.294, -5.341, -4.405], [-1.26, -1.782, -4.405], [-5.035, -4.45, -4.406], [-2.518, -0.89, -4.406], [-3.778, -1.78, -4.405], [-3.776, -5.342, -4.405], [-5.036, -3.561, -3.147], [-6.294, -6.231, -3.147], [-2.518, -3.561, -3.147], [-3.777, -6.231, -3.147], [-2.518, 0.0, -3.147], [-3.777, -2.67, -3.147], [0.0, 0.0, -3.147], [-1.259, -2.67, -3.147], [-3.777, -1.78, -1.888], [-5.036, -4.451, -1.888], [-1.259, -1.78, -1.888], [-2.518, -4.451, -1.888], [-3.777, -5.341, -1.888], [-2.518, -0.89, -1.888], [-6.294, -5.341, -1.888], [-5.036, -0.89, -1.888], [-2.518, 0.0, -0.629], [-3.777, -2.67, -0.629], [0.0, 0.0, -0.629], [-1.259, -2.67, -0.629], [-2.518, -3.561, -0.629], [-3.777, -6.231, -0.629], [-5.036, -3.561, -0.629], [-6.294, -6.231, -0.629], [-3.777, -5.341, 0.629], [-2.518, -0.89, 0.629], [-6.294, -5.341, 0.629], [-5.036, -0.89, 0.629], [-1.259, -1.78, 0.629], [-2.518, -4.451, 0.629], [-3.777, -1.78, 0.629], [-5.036, -4.451, 0.629], [-2.518, -3.561, 1.888], [-3.777, -6.231, 1.888], [-5.036, -3.561, 1.888], [-6.294, -6.231, 1.888], [0.0, 0.0, 1.888], [-1.259, -2.67, 1.888], [-2.518, 0.0, 1.888], [-3.777, -2.67, 1.888], [-1.259, -1.78, 3.147], [-2.518, -4.451, 3.147], [-3.777, -1.78, 3.147], [-5.036, -4.451, 3.147], [-6.294, -5.341, 3.147], [-5.036, -0.89, 3.147], [-3.777, -5.341, 3.147], [-2.518, -0.89, 3.147], [-2.519, -3.56, 4.403], [-3.777, -6.231, 4.404], [-6.295, -6.229, 4.405], [-3.776, -2.668, 4.404], [-5.034, -3.56, 4.403], [-1.26, -2.67, 4.405], [-7.553, -7.12, 4.403], [-5.036, -7.121, 4.404], [-3.778, -5.343, 5.664], [-3.777, -1.782, 5.664], [-6.295, -5.339, 5.663], [-2.519, -0.888, 5.665], [-5.035, -4.446, 5.665], [-1.258, -1.779, 5.663], [-2.52, -4.448, 5.664], [-5.034, -0.886, 5.664], [-6.295, -6.225, 6.924], [-3.779, -6.229, 6.924], [-3.777, -2.664, 6.926], [-5.038, -7.12, 6.925], [-2.518, -7.119, 6.924], [-5.034, -3.558, 6.925], [-1.259, -2.667, 6.923], [-2.52, -3.558, 6.924], [-6.296, -5.326, 8.183], [-3.776, -1.766, 8.184], [-1.26, -1.764, 8.18], [-3.777, -5.326, 8.18], [-5.036, -4.46, 8.185], [-2.519, -0.9, 8.187], [-5.035, -0.898, 8.185], [-2.519, -4.458, 8.186], [-1.256, -2.692, 9.376], [-6.297, -6.254, 9.378], [-3.779, -6.25, 9.378], [-3.775, -2.692, 9.38], [-5.034, -3.528, 9.385], [-5.037, -7.086, 9.384], [-2.516, -3.527, 9.385], [-2.522, -7.09, 9.387], [-6.298, -5.734, 10.614], [-3.775, -5.73, 10.614], [-3.77, -2.172, 10.615], [-1.249, -2.171, 10.611], [-5.04, -0.453, 10.642], [-5.037, -4.014, 10.636], [-2.526, -0.459, 10.632], [-2.516, -4.026, 10.634], [-2.522, -3.119, 13.974], [-2.522, -5.972, 13.975], [-2.52, -0.273, 13.968], [-5.036, -4.548, 13.973], [-5.038, -1.697, 13.976], [-1.657, -1.716, 15.989], [-4.175, -5.99, 15.989], [-6.691, -4.567, 15.988], [-4.173, -3.142, 15.99], [-4.171, -0.293, 15.988], [-5.098, -4.498, 18.239], [-2.579, -3.074, 18.238], [-5.098, -1.65, 18.238], [-2.58, -0.225, 18.239], [-2.58, -5.923, 18.238], [-6.73, -4.495, 20.335], [-4.212, -3.07, 20.334], [-1.694, -1.646, 20.335], [-4.212, -0.222, 20.335], [-4.212, -5.919, 20.334], [-5.114, -4.553, 22.572], [-2.597, -3.129, 22.574], [-5.114, -1.705, 22.572], [-2.597, -0.281, 22.573], [-2.596, -5.977, 22.573], [-6.747, -4.549, 24.667], [-4.231, -3.125, 24.667], [-1.712, -1.701, 24.668], [-4.23, -0.276, 24.668], [-4.231, -5.974, 24.667]]}}], "notes_on_the_results": {"notes": ["the relaxation of cells 1 and 2 stopped before it had settled, so those values aren't a fully relaxed interface's"]}, "run_times": ["structure search with the learned potential PET-MAD, 2 runs (184 to 252 atoms): 873 to 2,068 s each on 16 vCPUs (AMD EPYC, Intel Xeon).", "r²SCAN relaxation in our DFT code, 2 runs (184 to 252 atoms): 998 to 1,759 s each on 16 vCPUs (Intel Xeon).", "r²SCAN single point in our DFT code, 2 runs (184 to 252 atoms): 1,071 to 1,484 s each on 16 vCPUs (AMD EPYC, Intel Xeon)."]}